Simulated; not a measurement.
{"formula": "HgCd3Te4", "space_group": "P-43m", "property": "large polarons", "method": {"name": "r²SCAN+rVV10, by Fröhlich's model and Feynman's solution of it, from the band masses, the Born charges and the vibrations at Γ, with the response to a field in r²SCAN", "program": "dft", "known_error": "In our tests on six simple semiconductors and halides, the electrons' coupling lay within 20% of the value that follows from measurements in five (listed by Devreese, arXiv:cond-mat/0004497) and was half of it in CuCl (whose measured phonon we took from memory), and holes, edges of d or f bands and compounds of Pb, Bi or Po weren't tested."}, "notes": ["Spin–orbit coupling is left out. Where the edge is made of the p, d or f levels of Hg or Te, it can change a mass severalfold, and the other values change with the mass.", "Masses are in electron masses, at the polar phonons' energy from each band edge, and α is the Fröhlich coupling. The model leaves out short-range forces, which can trap a carrier whatever its α.", "The remaining notes are on the crystal's structure and ground state.", "The ground state's two gaps alone don't show whether spin–orbit coupling has inverted the bands.", "Without spin–orbit coupling, a narrow gap in r²SCAN+rVV10 of a compound of Sb, Te, Hg or Tl can be too wide as well as too narrow.", "With spin–orbit coupling a gap in r²SCAN+rVV10 is usually too narrow, unless the bands are inverted, so it needn't be nearer the real one than the gap without."], "caution": "Some of these results are doubtful; see the notes after them.", "structure": {"cell": {"a": 6.519}, "sites": [["Hg", "1a", 0, 0, 0], ["Cd", "3c", 0, 0.5, 0.5], ["Te", "4e", 0.2506, 0.2506, 0.2506]], "relaxed_in": "r²SCAN+rVV10", "starting_structure": "an ordered model of a disordered alloy, made by putting other elements into a structure from the Materials Project or the Crystallography Open Database and relaxing it with the learned potential PET-OMat"}, "values": {"electron_frohlich_coupling": null, "electron_polaron_binding_meV": null, "electron_polaron_mass_m_e": null, "hole_frohlich_coupling": null, "hole_polaron_binding_meV": null, "hole_polaron_mass_m_e": null, "mean_longitudinal_polar_phonon_meV": null}, "ground_state": {"method": "r²SCAN+rVV10", "program": "dft", "energy_above_hull_meV_per_atom": 4, "magnetic_order": "none"}, "notes_on_the_results": {"notes": ["A polar vibration is so soft that the coupling depends on small errors in the forces. The lowest polar one lies at 21 cm⁻¹, and its kinetic energy is 43% Hg, 30% Te and 28% Cd. Adding (2.5 meV)² to the square of each vibration's energy changes the coupling by more than our limit of 8%.", "ε∞ is 8.77 and ε₀ is 13.2, and 1/ε∞ − 1/ε₀, as a mean over directions, is 0.0383. The longitudinal polar modes that screen most lie between 3 and 20 meV. One mean stands for them only roughly. Of all this, only ε∞ counts as a value.", "Electrons, at Γ: the conductivity mass is 0.061, and α uses ⟨√m⟩² = 0.061. Summed over the polar modes, α is 0.31, and with a mean phonon of 14 meV the length √(ħ/2mω) is 65.9 Å. The polaron is bound by 4.4 meV, and its mass is 0.064. None of these numbers for the electrons counts as a value, since they rest on that soft vibration.", "Holes, at Γ: the conductivity mass is 0.57, and α uses ⟨√m⟩² = 0.49, over 3 bands. Summed over the polar modes, α is 0.87, and with a mean phonon of 14 meV the length √(ħ/2mω) is 23.3 Å. The polaron is bound by 12.7 meV, and its mass is 0.68. By direction and band, the masses run from about 0.054 to 2.1 or more, so one mass stands for them only roughly. None of these numbers for the holes counts as a value, since they rest on that soft vibration.", "With so narrow a calculated gap, ε∞ and a light band's mass can be far off, and the polarons' values with them."]}, "run_times": {"this_property": ["r²SCAN+rVV10 finite-difference Γ-point phonons with their ground state (8 atoms, 128 k-points): 31 s on 16 vCPUs (AMD EPYC).", "r²SCAN DFPT permittivity and Born charges with their ground state (8 atoms, 128 k-points, 128-point k-mesh for the density and further k-points of its own for the field's response): 41 s on 16 vCPUs (AMD EPYC).", "r²SCAN+rVV10 single point with band energies (8 atoms, 5×5×5 k-mesh, bands at 49 k-points): 33 s on 4 vCPUs (Intel Xeon).", "Together these used 21 vCPU-minutes."]}}